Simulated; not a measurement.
{"formula": "Si(CN2)2", "space_group": "Pn-3m", "property": "orbital make-up of the electronic states", "method": {"name": "r²SCAN, with Löwdin's projections of the states", "program": "our DFT code", "known_error": "In our tests on 61 crystals, our DFT code and VASP agreed within 0.05 eV on a centre and 1 point on a share nine times in ten, but another choice of orbitals often changes a share by 10 to 60% of itself, and typically moves a centre by 0.1 eV, or by 0.3 for an early metal's d and 0.7 for a metal's p."}, "notes": ["Our DFT code projects the states on free atoms' orbitals, made orthogonal by Löwdin's method, and our own script averages over energy, so counts and shares are approximate.", "A shell's centre is the mean energy of the middle 80% of its filled states, over all its element's atoms, and its marks are the means around their 10% and 90% points. Its count includes its share of the bonds, so a formally empty shell has one too.", "What a shell has below the lowest energy that is counted, as in the 2s bands of N, O and F, is left out, so its count can be short.", "Energies are from the valence-band top, and states are counted down to −12 eV. A shell may have gaps between its marks, so its centre is a mean and needn't be a level. Weight in a distant band can pull a mark far out, and the centre too.", "The shares of the highest filled and the lowest empty state are means over any states that are degenerate with them. Those within 0.3 eV can differ, since a flatter band nearby can outweigh that state.", "The rest of the states lies in shells that aren't named, such as most elements' outer s, or in no orbital, as between the atoms.", "The remaining notes are on the crystal's structure and ground state.", "The gap in r²SCAN is typically 20 to 30% too narrow, by our tests."], "structure": {"origin_choice": 2, "cell": {"a": 6.641}, "sites": [["Si", "2a", 0.25, 0.25, 0.25], ["C", "4b", 0, 0, 0], ["N", "8e", 0.1043, 0.1043, 0.1043]], "relaxed_in": "r²SCAN", "starting_structure": "a calculated one from the Materials Project"}, "values": {"filled_shells": {"Si 3p": {"electrons_per_atom": 1.3, "centre_eV": -7.65, "lower_mark_eV": -8.7, "upper_mark_eV": -2.3}, "C 2p": {"electrons_per_atom": 1.9, "centre_eV": -4.79, "lower_mark_eV": -6.5, "upper_mark_eV": -4.5}, "N 2p": {"electrons_per_atom": 4.2, "centre_eV": -4.0, "lower_mark_eV": -9.4, "upper_mark_eV": -0.5}}, "shares_within_0.3_eV_of_the_valence_band_top_percent": {"N 2p": 98, "C 2p": 1, "the rest": 1}, "shares_within_0.3_eV_of_the_conduction_band_bottom_percent": {"C 2p": 38, "Si 3p": 26, "N 2p": 19, "the rest": 17}, "shares_of_the_highest_filled_state_percent": {"N 2p": 99, "the rest": 1}, "shares_of_the_lowest_empty_state_percent": {"C 2p": 39, "Si 3p": 29, "N 2p": 17, "the rest": 15}}, "ground_state": {"method": "r²SCAN", "program": "our DFT code", "energy_above_hull_meV_per_atom": 222, "magnetic_order": "none"}, "run_times": {"this_property": ["Our DFT code, r²SCAN single point with density of states (14 atoms, 4×4×4 k-mesh, 9×9×9 k-mesh for the density of states): 6 s on 16 vCPUs (AMD EPYC)."]}}